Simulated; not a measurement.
{"formula": "Cu2In2TeS3", "space_group": "C2", "property": "point defect", "of": {"defect": "S vacancy", "site": ["S", "4c", 0.2498, 0.7282, 0.7255]}, "method": {"name": "r²SCAN supercell at one k-point, searched from several starting structures in PBEsol, corrected for its size, and set against HSE06's band edges", "program": "VASP 6.6.1, with our DFT code for the band edges and the permittivity, and pydefect 0.10.1 for the correction", "known_error": "Seven anion vacancies' levels were 0.6 eV from measured ones on average; formation energies were 0.5 eV off for Schottky and Frenkel pairs, nearly all in halides, and a like calculation of neutral oxygen vacancies was 0.8 eV off."}, "notes": ["The remaining notes are on the crystal's structure and ground state.", "r²SCAN puts Cu's and Ag's filled d levels too high, so such a compound's gap is typically 0.6 to 1.1 eV too narrow, and can close."], "caution": "Some of these results are doubtful; see the notes after them.", "values": {"host_band_gap_eV": 1.04, "stable_charges": [0], "transition_levels": [], "formation_energy_with_fermi_level_at_valence_band_top_eV": {"0": 1.01, "-1": 2.5, "-2": 4.02}, "formation_energy_with_fermi_level_in_mid_gap_eV": 1.01, "growth_for_these_energies": {"favours_the_defect": "most", "chemical_potentials_from_elements_at_0_K_eV": {"S": -1.05}, "in_equilibrium_with": ["the phases into which the crystal would decompose, in its place", "elemental Cu", "solid CuInS₂ from the Materials Project", "solid CuInTe₂ from the Materials Project", "solid InTe (structure by analogy)"]}, "opposite_growth": {"chemical_potentials_from_elements_at_0_K_eV": {"S": -0.55}, "in_equilibrium_with": ["the phases into which the crystal would decompose, in its place", "elemental Te", "solid CuInS₂ from the Materials Project", "solid CuInTe₂ from the Materials Project"], "adds_to_formation_energy_eV": 0.51}}, "structure": {"cell": {"a": 12.778, "b": 5.715, "c": 5.678, "beta": 116.22}, "sites": [["Cu", "4c", 0.1382, 0, 0.415], ["In", "4c", 0.1297, 0.4597, 0.8648], ["Te", "2a", 0, 0.7695, 0], ["S", "2b", 0, 0.1974, 0.5], ["S", "4c", 0.2498, 0.7282, 0.7255]], "relaxed_in": "r²SCAN", "starting_structure": "a calculated one from the Open Quantum Materials Database"}, "ground_state": {"method": "r²SCAN", "program": "our DFT code", "energy_above_hull_meV_per_atom": 29, "magnetic_order": "none"}, "notes_on_the_results": {"notes": ["Charges from +2 to −2 were calculated, in a supercell of 48 atoms whose images lie 10.7 Å apart. There, at one mean-value k-point, away from Γ, VASP relaxed 13 defect structures with PBEsol, and then, with r²SCAN, the best at each charge that the defect held. A relaxation stops, often at its first step in the second functional, once it is predicted to gain under 4 meV more in the first or 8 meV in the second, and that gain is counted. One that runs out of steps may have up to 50 meV left. The size correction (after Kumagai and Oba) uses a static permittivity of 11.4 to 12.5 by axis, from our DFT code's perturbation theory with r²SCAN. That functional gives this crystal a direct gap of only 0.34 eV, so the permittivity is a rough one, from a coarse k-mesh that avoids the points of high symmetry. Of two sites it is on the one that is lowest at a charge of +2, by 0.07 eV in PBEsol. Its other charges were started only there, and on another site its levels may differ.", "Aligned by the mean electrostatic potential, HSE06's valence-band top lies 0.59 eV below r²SCAN's, and its conduction-band bottom 0.11 eV above r²SCAN's, whose gap is 0.35 eV with the supercell's settings. These values leave out spin–orbit coupling, which narrows the ground state's gap by 0.02 eV. Unless it is said below, a deep level stays put while those edges move, so its depth changes by that edge's shift.", "The defect is neutral at every Fermi level, with no level in the gap. No negative state was found to be stable in the gap (though the crossing (0/−1) lies only 0.45 eV inside the conduction band).", "At a charge of 0, its 2 nearest Cu (at first 2.32 Å away) move about 0.7 Å outwards, and its 2 nearest In (at first 2.53 Å away) move about 0.4 Å inwards.", "These energies put the crystal 29 meV per atom above its competing phases of other formulas, which is within the functional's error, so it is taken as level with them, which narrows the chemical potentials' range or fixes them."]}, "run_times": {"this_property": ["Our DFT code, r²SCAN single point (8 atoms, 48 k-points): 7 s on 4 vCPUs (Intel Xeon 6975P-C).", "Our DFT code, HSE06 single point (8 atoms, 75 k-points): 71 s on 16 vCPUs (AMD EPYC).", "Our DFT code, r²SCAN single point with band energies (8 atoms, 5×5×5 k-mesh, bands at 4 k-points): 12 s on 4 vCPUs (AMD EPYC).", "Our DFT code, r²SCAN DFPT permittivity and Born charges with their ground state (8 atoms, 48 k-points): 5.6 min on 4 vCPUs (Intel Xeon 6975P-C).", "Our DFT code, r²SCAN DFPT Γ-point phonons with their ground state (8 atoms, 48 k-points): 58 min on 4 vCPUs (Intel Xeon 6975P-C).", "pydefect, finite-size charge corrections, 12 runs: 2 to 4 s each on 4 vCPUs, summing to 29 s.", "Its runs, timed or not, include those on the perfect crystal, and any on an element, but not those behind its hull of competing phases."]}}